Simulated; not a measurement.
{"formula": "NbNi8", "space_group": "I4/mmm", "property": "Bader charges", "method": {"name": "r²SCAN, with Bader's analysis of the density", "program": "our DFT code", "known_error": "In our tests on over 100 crystals, our DFT code's and VASP's mean charges of an element differed by 0.01 e in the median, and by about 0.3 e at most, in perchlorates, where our DFT code's match a calculation with all the electrons."}, "notes": ["Sites are numbered by element in the order of the structure's list, and are given only where an element's atoms differ by 0.05 e or more.", "A Bader charge is not an oxidation state: in a salt it's usually smaller, and in an alloy it also counts how the atoms share the space.", "Our own script averages the atoms' charges, and gives any maximum of the density on a bond between two like atoms of a non-metal or metalloid to those atoms.", "Electrons between the atoms, as in an electride, count as an atom's unless the density has a maximum there."], "caution": "The crystal's structure or ground state is in some doubt; see the notes after the results.", "structure": {"cell": {"a": 7.533, "c": 3.542}, "sites": [["Nb", "2a", 0, 0, 0], ["Ni", "8h", 0.3301, 0.3301, 0], ["Ni", "8i", 0.337, 0, 0]], "relaxed_in": "r²SCAN", "starting_structure": "a calculated one from the Alexandria database"}, "values": {"mean_charges_e": {"Nb": 1.3, "Ni": -0.16}, "charges_of_unlike_sites_e": {"Ni1": -0.2, "Ni2": -0.12}, "mean_basin_volumes_Å3": {"Nb": 11.8, "Ni": 11.1}}, "ground_state": {"method": "r²SCAN", "program": "our DFT code", "energy_above_hull_meV_per_atom": 29, "magnetic_order": "ferromagnetic"}, "notes_on_the_results": {"notes": ["The remaining notes are on the crystal's structure and ground state.", "DFT often gives a metal weak moments that the real one lacks, so this one's may not be real."]}, "run_times": {"this_property": ["Our DFT code, r²SCAN single point with Bader charges (9 atoms, 1,029 k-points, spin-polarised): 1.7 min on 4 vCPUs (AMD EPYC)."]}}